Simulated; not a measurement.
{"formula": "AgScSbS4", "space_group": "Imma", "property": "Mössbauer parameters", "of": {"nucleus": "121Sb"}, "method": {"name": "r²SCAN", "program": "dft", "known_error": "In our tests its isomer shifts missed 16 measured ones by 0.5 mm/s on average, and its quadrupole couplings missed 83 measured ones of various elements, three of them Sb's, by 10% in the median."}, "notes": ["The parameters are for atoms at rest. Velocities are for the γ ray of 37.13 keV. The coupling is eQVzz, for the ground level's tabulated quadrupole moment Q of −543 mb (Stone, IAEA, INDC(NDS)-0833, 2021).", "The isomer shift is against InSb, from the density at the nucleus by a straight line that is fitted to the measured shifts of 16 sites. In our tests that line put InSb itself at +0.47 mm/s, and not at zero. How well it ranks similar crystals hasn't been tested.", "Spin–orbit coupling is left out, which can move the gradients at and beside Sb. In our tests it moved some heavy elements' by next to nothing, and Bi's in Bi₂Se₃ by over half."], "values": {"sites": {"Sb": {"isomer_shift_mm_per_s": -3.83, "quadrupole_coupling_mm_per_s": 1.82, "Vzz_1e21_V_per_m2": -4.15, "asymmetry": 0.5, "Vzz_axis": "at 17° to its shortest bond (to S)"}}}, "structure": {"cell": {"a": 7.579, "b": 7.683, "c": 10.898}, "sites": [["Ag", "4e", 0, 0.25, 0.6376], ["Sc", "4c", 0.25, 0.25, 0.25], ["Sb", "4a", 0, 0, 0], ["S", "8h", 0, 0.0217, 0.2385], ["S", "8i", 0.2423, 0.25, 0.0114]], "relaxed_in": "r²SCAN", "starting_structure": "a calculated one from the Alexandria database"}, "ground_state": {"method": "r²SCAN", "program": "dft", "energy_above_hull_meV_per_atom": 23, "magnetic_order": "none"}, "notes_on_the_results": {"notes": ["By Löwdin's projections, Sb's valence shell holds 1.71 s and 2.32 p electrons, of which the p orbital along the axis of Vzz holds 0.78 electrons, and the two across it 0.77 each on average. These counts move charge from anions to cations, so they compare only between sites with like neighbours, and to about 0.03 electron. In our tests an imbalance of under 0.2 electron followed the gradient poorly. In a few test crystals an s electron was worth about −19 mm/s of shift, and a p electron +1."]}, "run_times": {"this_property": ["r²SCAN single point with electric field gradients, 2 runs (14 atoms): 12 s (300 k-points) and 14 s (576 k-points) on 16 vCPUs (AMD EPYC).", "r²SCAN single point (14 atoms, 300 k-points): 13 s on 16 vCPUs (AMD EPYC).", "Together these used 10 vCPU-minutes."]}}